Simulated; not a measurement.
{"formula": "PbBr2", "space_group": "Cmce", "property": "relaxed structure and ground state", "method": {"name": "AM05", "program": "VASP 6.6.1", "in_general": "The crystal is relaxed with density functional theory in VASP, a plane-wave PAW code, using AM05, a GGA functional, with spin. DFT starts from a learned potential's guess (PET-MAD or PET-OMat) where that lies near the starting structure, and from the starting structure too where the guess goes far. A few collinear magnetic orders are tried wherever a moment survives, and the relaxation keeps the starting symmetry unless such an order lowers it. All this is at 0 K, for perfectly ordered crystals, without zero-point energy, spin–orbit coupling, a Hubbard U or long-range dispersion forces. VASP gives the energies, forces and stresses, and our own optimiser moves the atoms and the cell, with the stress corrected for the finite cutoff.", "caveats": ["Spin–orbit coupling, which is left out, may narrow this gap. In our tests on 186 insulators with lead, pooled over methods from PBE and r²SCAN to hybrids and G₀W₀, it took 0.3 eV off the gap in the median, and up to 1.4."]}, "structure": {"cell": {"a": 4.436, "b": 7.684, "c": 20.4}, "sites": [["Pb", "4a", 0, 0, 0], ["Br", "8f", 0, 0.1667, 0.4194]], "relaxed_in": "AM05", "starting_structure": "a measured one from the Crystallography Open Database", "before_relaxation": {"space_group": "Pnma", "cell": {"a": 8.068, "b": 4.767, "c": 9.466}, "sites": [["Pb", "4c", 0.235, 0.25, 0.087], ["Br", "4c", 0.02, 0.25, 0.83], ["Br", "4c", 0.14, 0.25, 0.43]]}}, "values": {"volume_Å3_per_atom": 57.95, "density_g_per_cm3": 3.51, "formation_energy_eV_per_atom": -0.892, "band_gap_eV": 2.71, "least_direct_gap_eV": 3.17, "magnetic_order": "none"}, "measured": ["The calculation began from the structure of COD 9009196 (Wyckoff, Crystal Structures, volume 1, 1963)."], "notes_on_the_results": {"notes": ["Relaxed PbBr₂: space group Cmce, 6 atoms in the primitive cell, 57.95 Å³ per atom, 3.51 g/cm³", "The crystal began in space group Pnma with 12 atoms in the primitive cell, and ended within 0.03 Å of this higher symmetry.", "Neighbours: Pb has 6 Br at 3.04 Å [PbBr₆ octahedron, angles 86 to 94°]. Br has 3 Pb at 3.04 Å.", "The strongest bonds, judged by their lengths, form layers, and the shortest contact between those is Br–Br at 7.26 Å.", "DFT ends in this structure from a learned potential's guess, which lay near the starting structure.", "Formation energy: −0.892 eV per atom, from fcc Pb (space group Fm-3m) and solid Br₂ (space group Cmce).", "Magnetism: no moments survive from a start with parallel spins.", "Band gap (AM05): 2.71 eV, indirect, from a point near k = (0.67, 0, 0) to Γ. The least direct gap is 3.17 eV, at Γ. Spin–orbit coupling, which is left out, may narrow this gap. In our tests on 186 insulators with lead, pooled over methods from PBE and r²SCAN to hybrids and G₀W₀, it took 0.3 eV off the gap in the median, and up to 1.4. Here k is in the reciprocal axes of the conventional cell."]}, "run_times": {"this_calculation": ["VASP, AM05 single point, 3 runs: from 39 s (12 atoms, 16 k-points, spin-polarised, light settings) to 8.8 min (6 atoms, 60 k-points) on 16 vCPUs, summing to 17 min.", "The learned potential PET-OMat, finite-difference Hessian to precondition DFT's relaxation, 6 runs: from 8 s to 11 s (both of those: 12 atoms) on 4 vCPUs (AMD EPYC), summing to 57 s.", "VASP, AM05 relaxation, unconverged (12 atoms, 16 k-points, 26 steps): 16 min on 16 vCPUs (AMD EPYC).", "VASP, AM05 relaxation, 5 runs: from 3.0 min (12 atoms, 8 k-points, 6 steps) to 52 min (12 atoms, 30 k-points, 5 steps) on 16 vCPUs, summing to 99 min.", "VASP, AM05 single point with band energies (6 atoms, 32 k-points, bands at 81 k-points): 15 min on 16 vCPUs (Intel Xeon).", "Together these used 39 vCPU-hours."]}}